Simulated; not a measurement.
{"formula": "BaCuAs2", "space_group": "Cmcm", "property": "plasma frequency and Fermi velocity", "method": {"name": "r²SCAN", "program": "The DFT code and BoltzTraP2 26.3.1", "known_error": "In our tests on 28 metals, its plasma frequencies missed the measured ones by 13% in the median and were mostly too high, most of all in the magnets Fe and FeSn, at 1.7 and 2.6 times the measured."}, "notes": ["BoltzTraP2 interpolated the bands from 523 irreducible k-points. The sums over the Fermi surface are at 300 K, without spin–orbit coupling. The plasma frequency is Drude's, unscreened. All electrons are taken to have one mean free path λ, which isn't calculated. Correlations that make electrons heavier are left out."], "values": {"plasma_frequency_eV": 4.72, "rms_fermi_velocity_1e5_m_per_s": 8.32, "resistivity_times_mean_free_path_1e-16_ohm_m2": 19.4, "lowest_plasma_frequency_eV": 1.04, "highest_plasma_frequency_eV": 6.3, "resistivity_times_mean_free_path_along_best_axis_1e-16_ohm_m2": 11.0, "resistivity_times_mean_free_path_along_worst_axis_1e-16_ohm_m2": 260}, "structure": {"cell": {"a": 4.713, "b": 17.069, "c": 4.543}, "sites": [["Ba", "4c", 0, 0.1051, 0.25], ["Cu", "4c", 0, 0.3128, 0.25], ["As", "4c", 0, 0.463, 0.25], ["As", "4c", 0, 0.7501, 0.25]], "relaxed_in": "r²SCAN", "starting_structure": "a calculated one from the Alexandria database"}, "ground_state": {"method": "r²SCAN", "program": "dft", "energy_above_hull_meV_per_atom": 20, "magnetic_order": "none"}, "notes_on_the_results": {"notes": ["The plasma frequency is 6.30 eV along c, 5.11 along a and 1.04 along b, with a root mean square of 4.72. On their own k-mesh, these sums have 0.28 states per eV and atom at the Fermi level.", "The resistivity times λ is 11.0 × 10⁻¹⁶ Ω m² along c, 16.6 along a and 260 along b, with a harmonic mean of 19.4."]}, "run_times": {"this_property": ["r²SCAN single point with band energies (8 atoms, 280 k-points, bands at 84 k-points): 33 s on 4 vCPUs (AMD EPYC).", "r²SCAN single point with band energies, 4 runs (8 atoms, 280 k-points): from 15 s (bands at 204 k-points) to 21 s (bands at 320 k-points) on 16 vCPUs (AMD EPYC), summing to 70 s.", "BoltzTraP2, band interpolation and Boltzmann transport, 3 runs (8 atoms, 5 bands): from 6 s (204 irreducible k-points) to 8 s (523 irreducible k-points) on 4 vCPUs (AMD EPYC), summing to 21 s.", "Together these used 22 vCPU-minutes."]}}